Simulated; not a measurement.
{"formula": "GdRh", "space_group": "Pm-3m", "property": "relaxed structure and formation energy", "method": {"name": "r²SCAN", "program": "dft", "known_error": "On alloys and other crystals with few anions or none in our tests, it missed measured formation enthalpies by 0.05 eV per atom and volumes by 1.5% on average. Its competing phases and elements may have used one too. Put on one zero, their energies agreed within 0.13 meV per atom in nine of ten, but about one magnetic run in fifty ended in another state."}, "notes": ["A learned potential took the relaxation's first steps, and DFT finished it. No distortion of lower symmetry was looked for, except any that an order of spins or orbitals brings, so the crystal may be unstable against one.", "The hull is built from a list of measured and predicted phases of these elements, in the same method. Most of those were relaxed by a learned potential and then loosely by DFT, which in a few left the potential's cell as it was.", "In our tests the cohesive energies of 22 transition metals missed by 0.4 eV per atom on average, and a compound carries its elements' errors in proportion.", "The states at the Fermi level are averaged over about 0.1 eV.", "The formation energy is relative to ferromagnetic hcp Gd and fcc Rh.", "r²SCAN can give a metal moments that are too large, or that the real one lacks, and can choose the wrong order."], "caution": "Some of these results are doubtful; see the notes after them.", "structure": {"cell": {"a": 3.447}, "sites": [["Gd", "1a", 0, 0, 0], ["Rh", "1b", 0.5, 0.5, 0.5]], "relaxed_in": "r²SCAN", "before_relaxation": {"source": "a measured one from the Crystallography Open Database", "space_group": "Pm-3m", "cell": {"a": 3.435}, "sites": [["Gd", "1a", 0, 0, 0], ["Rh", "1b", 0.5, 0.5, 0.5]]}}, "values": {"formation_energy_eV_per_atom": -0.776, "energy_above_hull_meV_per_atom": 0, "cohesive_energy_eV_per_atom": 5.51, "band_gap_eV": 0.0, "states_at_fermi_level_per_eV_per_atom": 0.41, "unenhanced_sommerfeld_coefficient_mJ_per_K2_per_mol_of_atoms": 0.96, "density_g_per_cm3": 10.55, "volume_Å3_per_atom": 20.47, "magnetic_order": "ferromagnetic", "kind_of_order_is_decided_in_this_method": true, "net_moment_μB_per_formula_unit": 6.95, "dimensions_of_bonding": 3, "is_polar": false, "nearest_neighbours_Å": {"Gd–Rh": 2.99}, "neighbours": {"Gd": "8 Rh at 2.99 Å and 6 Gd at 3.45 Å", "Rh": "8 Gd at 2.99 Å and 6 Rh at 3.45 Å"}, "lowest_mixture_of_other_formulas": [{"formula": "Gd5Rh4", "space_group": "Pnma", "share_of_atoms": 0.75, "formation_energy_eV_per_atom": -0.731, "structure_is_by_analogy": true}, {"formula": "GdRh2", "space_group": "Fd-3m", "share_of_atoms": 0.25, "formation_energy_eV_per_atom": -0.736, "structure_is_from": "the Materials Project"}], "energy_above_that_mixture_meV_per_atom": -44}, "measured": ["Measured at an unlisted temperature: a = 3.435 Å (Zeitschrift für Metallkunde 64, 197, 1973; COD 1523669). The relaxed volume is 1.1% larger.", "The measured enthalpy of formation is −0.75 ± 0.022 eV per atom, by direct synthesis calorimetry, taken here to be of the form with space group Pm-3m (Guo and Kleppa, Journal of Alloys and Compounds, 1995).", "The measured magnetic order is ferromagnetic, at 4.2 K, by magnetic measurements (Dormann and Buschow, Journal of Applied Physics, 1976).", "The measured Curie temperature is 24 K, by magnetic measurements (Dormann and Buschow, Journal of Applied Physics, 1976).", "Another published value of the Curie temperature is 22 K (Wang et al., Journal of Applied Physics, 2013).", "A measured enthalpy of formation is usually for about 298 K, and from the elements in their standard states. It includes zero-point motion and the heat that the compound and its elements take up from 0 K, which a calculated formation energy leaves out.", "A real order can be non-collinear, or repeat over a longer distance than any of the few arrangements that are calculated.", "Measured: formation enthalpy -144.8 kJ/mol (powder, direct synthesis calorimetry).", "Measured: formation enthalpy -140 kJ/mol (298 K, high temperature calorimetry).", "Measured: formation enthalpy -140 kJ/mol, or -0.75 eV per atom (give or take 0.022, by direct synthesis calorimetry).", "Measured on GdRh (phase not stated): saturation moment per atom 3.3 μB (4.2 K).", "Measured: volume 20.27 Å³/atom (diffraction)."], "notes_on_the_results": {"notes": ["Learned potentials relaxed some other structures of this formula and put them higher, and DFT didn't calculate them, so one may still be lower. The nearest is in space group Cmcm, and is estimated to lie about 40 meV per atom higher.", "The relaxed crystal is itself among the listed phases, one from the Materials Project, and the Materials Project or the COD lists a sample in its space group."]}, "run_times": {"relaxation_and_ground_state": ["r²SCAN single point, 2 runs (spin-polarised): 4 s (2 atoms, 256 k-points) and 69 s (8 atoms, 512 k-points, light settings) on 4 vCPUs (AMD EPYC).", "r²SCAN relaxation, 3 runs (2 atoms, spin-polarised): from 12 s (2,000 k-points, 4 steps) to 22 s (5,324 k-points, 4 steps) on 4 vCPUs (AMD EPYC), summing to 47 s.", "r²SCAN relaxation (4 atoms, 2,744 k-points, spin-polarised, 7 steps): 22 s on 16 vCPUs (AMD EPYC).", "r²SCAN single point, 8 runs (spin-polarised, light settings): from 6 s (2 atoms, 2,048 k-points) to 23 s (8 atoms, 512 k-points) on 4 vCPUs (AMD EPYC), summing to 2.0 min.", "r²SCAN single point (8 atoms, 1,372 k-points, spin-polarised): 15 s on 16 vCPUs (AMD EPYC).", "r²SCAN single point with band energies (2 atoms, 5,488 k-points, bands at 190 k-points, spin-polarised): 17 s on 4 vCPUs (AMD EPYC).", "Together these used 27 vCPU-minutes."]}}